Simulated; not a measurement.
{"formula": "MnAuBr6", "space_group": "C2/m", "property": "magnetic ordering temperature, exchange couplings and magnons", "method": {"name": "r²SCAN+U+rVV10 (U = 1.7 eV on Mn) fit to collinear orders' energies, with a classical Monte Carlo", "program": "The DFT code and UppASD 6.0.2", "known_error": "On oxides and fluorides with a U it was mostly too low, and came within a quarter of the measured ordering temperature for 7 of 9 in our first test but only 1 of 11 in a second, where it gave 0.1 to 2 times the measured one, and it was far too high for a ferromagnetic iodide."}, "notes": ["These values belong to the calculated collinear order, which may well not be the real one, and another order would have others.", "The couplings are from the energies of collinear orders, with the relaxed crystal held. 16 runs were made, in cells of up to 32 atoms. The k-meshes have 20 to 48 points.", "The Curie–Weiss temperature is much rougher than an ordering temperature, and can have the wrong sign where couplings compete.", "A coupling's neighbours are the number of such pairs that an atom of its first site has, on average.", "With the same couplings, quantum spins S would have mean-field and Curie–Weiss temperatures (S + 1)/S times as large as these classical ones.", "With a U the couplings and magnons may still be too strong. Classical spins order too low, which can hide that in the temperature.", "The values leave out spin–orbit coupling.", "The remaining notes are on the crystal's structure and ground state.", "In our tests on five chlorides and bromides, the gap in r²SCAN with a U was up to 1.5 eV too narrow.", "r²SCAN+U+rVV10 can choose the wrong magnetic order, or give one to a crystal that really has none."], "caution": "Some of these results are doubtful; see the notes after them.", "structure": {"cell": {"a": 8.202, "b": 8.302, "c": 7.197, "beta": 101.52}, "sites": [["Mn", "2a", 0, 0, 0], ["Au", "2c", 0, 0, 0.5], ["Br", "4i", 0.2878, 0, 0.9671], ["Br", "8j", 0.0754, 0.2085, 0.289]], "relaxed_in": "r²SCAN+U+rVV10 (U = 1.7 eV on Mn)", "starting_structure": "a calculated one from the Alexandria database"}, "values": {"neel_temperature_K": null, "mean_field_temperature_K": null, "curie_weiss_temperature_K": -8.4, "model_keeps_the_order": null, "magnon_bandwidth_meV": null, "mean_spins_with_what_they_induce_μB": {"Mn": 4.0}, "chief_couplings": [{"pair": "Mn–Mn", "distance_Å": 5.84, "neighbours": 4, "spins": "half opposed", "J_meV": 0.33}, {"pair": "Mn–Mn", "distance_Å": 7.2, "neighbours": 2, "spins": "opposed", "J_meV": -0.47}, {"pair": "Mn–Mn", "distance_Å": 8.2, "neighbours": 2, "spins": "opposed", "J_meV": -1.71}, {"pair": "Mn–Mn", "distance_Å": 8.61, "neighbours": 4, "spins": "half opposed", "J_meV": 0.22}]}, "ground_state": {"method": "r²SCAN+U+rVV10", "program": "dft", "energy_above_hull_meV_per_atom": 68, "magnetic_order": "antiferromagnetic"}, "notes_on_the_results": {"notes": ["They are fitted to E = −Σ J e·e over pairs of unit vectors, so a positive J favours parallel spins. There are 5 couplings, out to 8.6 Å, which take in those of longer bonds. Of the couplings, 1 is too small to tell from none, and taken as none. The fit misses the energies by 0.16 meV per spin, where those energies span 5.4 meV per spin. So large a misfit could hide weak couplings that matter, so the results are rough.", "All of one atom's couplings add up to: Mn +4.37 meV. In such a sum each counts as positive where it favours this order. In the model, parallel spins lie 3.3 meV per spin above this order, with the structure held.", "Cooled in UppASD, the model ends in a spiral or canted state, 0.18 meV per spin below this order. That gain is 7.7% of the cooled state's energy. In that state the Mn–Mn pairs at 5.84 Å that are opposed in this order have a mean cosine of +0.14, and the Mn–Mn pairs at 8.61 Å that are opposed in this order have a mean cosine of +0.72. The gain is under twice what the fit misses its own energies by, so it doesn't show which state is really lower.", "In a classical Monte Carlo (UppASD) the cooled state orders at 9.7 K, against 18 K in mean field. Since that state isn't the collinear order that was calculated, neither of its temperatures is given as a value. The order's stiffness depends on distant couplings, which stand in for all longer ones, so the Monte Carlo's figure is rough."]}, "run_times": {"this_property": ["r²SCAN+U+rVV10 single point, 16 runs (spin-polarised): from 6 s (16 atoms, 48 k-points) to 56 s (32 atoms, 24 k-points) on 16 vCPUs, summing to 6.8 min.", "UppASD, classical Heisenberg Monte Carlo temperature scan with the model's ground state (2 spins and 12 couplings per cell, supercells of some thousands of spins): 57 s on 16 vCPUs (AMD EPYC).", "Together these used 2.1 vCPU-hours."]}}